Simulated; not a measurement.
{"formula": "Li6OsO6", "space_group": "R-3", "property": "magnetic ground state among collinear orders", "method": {"name": "r²SCAN", "program": "dft", "known_error": "On insulators without a U in our tests, it told rightly whether a magnet has a net moment or is an antiferromagnet in 124 of 135, missed measured ordered moments by 0.4 μB on average, and gave an order to 9 of 22 that really have none. Its competing phases and elements may have used any of our builds. Put on one zero, their energies agreed within 0.13 meV per atom in nine of ten, but about one magnetic run in fifty ended in another state."}, "notes": ["The moments are spins alone, and a site's is that within a sphere whose radius is about 0.4 of its atom's shortest bond. That holds only a third to three quarters of a 4d or 5d ion's spin.", "The values with spin–orbit coupling rest on a further run, with no atom moved and the spins started along c. All the others leave it out.", "The magnetic orders were compared without spin–orbit coupling, which is strong on Os, and can change which is lowest."], "caution": "Some of these results are doubtful; see the notes after them.", "structure": {"cell": {"a": 7.77, "c": 6.907}, "sites": [["Li", "18f", 0.0352, 0.2644, 0.6751], ["Os", "3a", 0, 0, 0], ["O", "18f", 0.0563, 0.2245, 0.1624]], "relaxed_in": "r²SCAN", "starting_structure": "a calculated one, made by putting other elements into a structure from the Materials Project or the Crystallography Open Database and relaxing it with the learned potential PET-OMat"}, "values": {"magnetic_order": "antiferromagnetic", "kind_of_order_is_decided_in_this_method": true, "net_moment_μB_per_formula_unit": 0.0, "site_moments_μB": {"Os": [0.89, -0.89], "O": [0.11, -0.11, 0.06, -0.06]}, "with_spin_orbit": {"sizes_of_spin_moments_μB": {"Os": 0.84}}, "without_it_on_the_same_k_points": {"sizes_of_spin_moments_μB": {"Os": 0.89}}, "list_of_orders": [{"order": "parallel spins", "energy_meV_per_magnetic_atom": 0}, {"order": "spins opposed in 1/6 of the Os–Os pairs at 5.04 Å", "energy_meV_per_magnetic_atom": 14.4}, {"order": "the ground state's order (spins opposed in 1/3 of the Os–Os pairs at 5.04 Å)", "energy_meV_per_magnetic_atom": 30}, {"order": "spins opposed in half of the Os–Os pairs at 5.04 Å", "energy_meV_per_magnetic_atom": 48}, {"order": "spins opposed in all of the Os–Os pairs at 5.04 Å", "energy_meV_per_magnetic_atom": 95}]}, "ground_state": {"method": "r²SCAN", "program": "dft", "energy_above_hull_meV_per_atom": 0}, "notes_on_the_results": {"notes": ["By their coarse meshes of k-points, the list's energies can be several meV off.", "Spins are opposed in 1/3 of the Os–Os pairs at 5.04 Å and in 2/3 at 6.43 Å. The spins form alternating (101) layers, 4.8 Å apart.", "This is the lowest state found from nine collinear starts. The list's distances and energies, per Os, are from rougher runs with fewer k-points, on the structure relaxed from parallel spins. With the two compared states relaxed and with the full k-points, this state lies 4.9 meV per Os below parallel spins. The list leaves out further states, from +49 up.", "The starting structure's symmetry leaves electrons in a partly filled degenerate level, which this order's lower symmetry splits. Parallel spins weren't found with the same distortion, so the small difference between the two may hold more than a coupling of the spins.", "In its magnetic order, a distortion strains the crystal by up to 1.3% and shifts atoms by up to 0.05 Å, which is averaged out in the structure that is given. Before that averaging, Os has 6 O (4 at 1.91 and 2 at 1.97 Å).", "Without a U, the gap in r²SCAN of a compound with moments on an open d shell can be several times too narrow."]}}